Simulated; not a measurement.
{"formula": "Rb2LaPmSe4", "space_group": "P2/m", "property": "Bader charges", "method": {"name": "r²SCAN+rVV10, with Bader's analysis of the density", "program": "our DFT code", "known_error": "In our tests on ten compounds of lanthanides with 4f in the core, our DFT code's charge on the lanthanide was 0.03 to 0.08 e higher than VASP's, and no other element's differed by more."}, "notes": ["A Bader charge is not an oxidation state: in a salt it's usually smaller, and in an alloy it also counts how the atoms share the space.", "Our own script averages the atoms' charges, and gives any maximum of the density on a bond between two like atoms of a non-metal or metalloid to those atoms.", "The remaining notes are on the crystal's structure and ground state.", "Pm is calculated as trivalent, with its 4f electrons held in the core, so their moment and levels are left out. Its PAW file is pslibrary's, regenerated with an added f projector that was set by agreement with VASP.", "The gap in r²SCAN+rVV10 is usually too narrow, but the 4f levels that are left out, above all Pr's and Tb's, can really lie inside a wide gap, and make the real one narrower still."], "values": {"mean_charges_e": {"Rb": 0.79, "La": 1.86, "Pm": 1.89, "Se": -1.33}, "mean_basin_volumes_Å3": {"Rb": 28.8, "La": 22.2, "Pm": 19.7, "Se": 40.5}}, "structure": {"cell": {"a": 7.574, "b": 4.372, "c": 8.291, "beta": 107.71}, "sites": [["Rb", "1a", 0, 0, 0], ["Rb", "1e", 0.5, 0.5, 0], ["La", "1f", 0, 0.5, 0.5], ["Pm", "1g", 0.5, 0, 0.5], ["Se", "2m", 0.2403, 0, 0.7045], ["Se", "2n", 0.2709, 0.5, 0.2973]], "relaxed_in": "r²SCAN+rVV10", "starting_structure": "a calculated one from the Alexandria database"}, "ground_state": {"method": "r²SCAN+rVV10", "program": "our DFT code", "energy_above_hull_meV_per_atom": 2, "magnetic_order_without_4f_moments": "none"}, "run_times": {"this_property": ["Our DFT code, r²SCAN+rVV10 single point with Bader charges (8 atoms, 144 k-points): 39 s on 4 vCPUs (Intel Xeon)."]}}